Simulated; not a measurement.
{"formula": "Sr3Ta4O12F2", "space_group": "R-3m", "property": "relaxed structure and formation energy", "method": {"name": "r²SCAN", "program": "dft", "known_error": "On oxides and halides in our tests, it missed measured formation enthalpies by 0.07 eV per atom and volumes by 1% on average. Its competing phases and elements may have used one too. Put on one zero, their energies agreed within 0.13 meV per atom in nine of ten, but about one magnetic run in fifty ended in another state."}, "notes": ["A learned potential took the relaxation's first steps, and DFT finished it. No distortion of lower symmetry was looked for, except any that an order of spins or orbitals brings, so the crystal may be unstable against one.", "The values with spin–orbit coupling rest on a further run, with no atom moved. All the others leave it out.", "The hull is built from a list of measured and predicted phases of these elements, in the same method. Most of those were relaxed by a learned potential and then loosely by DFT, which in a few left the potential's cell as it was.", "In our tests the cohesive energies of 22 transition metals missed by 0.4 eV per atom on average, and a compound carries its elements' errors in proportion.", "A label such as Ta1 counts that element's sites, in the structure's order.", "The formation energy is relative to fcc Sr (ferromagnetic in r²SCAN, unlike the real metal; the moments lower that metal by about 8 meV per Sr atom), bcc Ta, O₂ molecules and F₂ molecules.", "Our list of phases has no other structure of this formula, so none was compared.", "The relaxed crystal is itself among the listed phases, one from the Materials Project.", "In a wide-gap oxide of Ti, V, Nb, Ta, Mo or W, the gap in r²SCAN is typically 0 to 15% below the measured edge of absorption, by our tests."], "values": {"formation_energy_eV_per_atom": -3.408, "energy_above_hull_meV_per_atom": 23, "cohesive_energy_eV_per_atom": 6.89, "band_gap_eV": 3.89, "gap_is_direct": false, "least_direct_gap_eV": 4.17, "density_g_per_cm3": 6.86, "volume_Å3_per_atom": 14.03, "magnetic_order": "none", "formation_energy_with_spin_orbit_eV_per_atom": -3.405, "band_gap_with_spin_orbit_eV": 3.8, "least_direct_gap_with_spin_orbit_eV": 4.01, "dimensions_of_bonding": 3, "is_polar": false, "nearest_neighbours_Å": {"Ta–O": 1.98, "Sr–F": 2.31}, "neighbours": {"Sr": "2 F at 2.31 Å (180° apart) and 6 O (2 at 2.66 and 4 at 2.69 Å)", "Ta1": "6 O at 1.98 Å [TaO₆ octahedron, angles 87 to 93°]", "Ta2": "6 O at 1.99 Å [TaO₆ octahedron, angles 87 to 93°]", "O1": "2 Ta at 1.99 Å (143° apart) and 1 Sr at 2.66 Å", "O2": "2 Ta at 1.98 and 1.99 Å (138° apart) and 2 Sr at 2.69 Å", "F": "3 Sr at 2.31 Å"}, "shortest_distances_of_other_pairs_Å": {"Sr–Ta": 3.71, "Ta–Ta": 3.71, "Sr–Sr": 3.76}, "lowest_mixture_of_other_formulas": [{"formula": "SrTa2O6", "space_group": "Pnma", "share_of_atoms": 0.857, "formation_energy_eV_per_atom": -3.296, "structure_is_from": "the Materials Project"}, {"formula": "SrF2", "space_group": "Fm-3m", "share_of_atoms": 0.143, "formation_energy_eV_per_atom": -4.24, "structure_is_from": "the Materials Project"}], "energy_above_that_mixture_meV_per_atom": 23}, "structure": {"cell": {"a": 7.529, "c": 18.01}, "sites": [["Sr", "9d", 0.5, 0, 0.5], ["Ta", "3b", 0, 0, 0.5], ["Ta", "9e", 0.5, 0, 0], ["O", "18h", 0.121, 0.879, 0.6892], ["O", "18h", 0.1277, 0.8723, 0.4404], ["F", "6c", 0, 0, 0.1238]], "relaxed_in": "r²SCAN", "before_relaxation": {"source": "a calculated one from the Materials Project", "space_group": "R-3m", "cell": {"a": 7.62, "c": 18.18}, "sites": [["Sr", "9d", 0.5, 0, 0.5], ["Ta", "3b", 0, 0, 0.5], ["Ta", "9e", 0.5, 0, 0], ["O", "18h", 0.1203, 0.8797, 0.6889], ["O", "18h", 0.1271, 0.8729, 0.44], ["F", "6c", 0, 0, 0.125]]}}, "notes_on_the_results": {"notes": ["Through its 6 O and 2 F, Sr shares edges with 4 Sr and 6 Ta. Through its 6 O, Ta1 shares edges with 6 Sr, and corners with 6 Ta (Ta–O–Ta 138°). Through its 6 O, Ta2 shares edges with 4 Sr, and corners with 6 Ta (Ta–O–Ta 138 to 143°).", "No moments survive from a start with parallel spins.", "The band gap is indirect, from a point near k = (0.34, 0.34, 0) to Γ. The least direct gap lies at the zone-boundary point k = (0.5, 0, 0.5). Here k is in the reciprocal axes of the conventional cell."]}, "run_times": {"relaxation_and_ground_state": ["The learned potential PET-MAD, first guess at the structure, which DFT may not use (21 atoms): 13 s on 4 vCPUs (AMD EPYC).", "r²SCAN single point, 3 runs (21 atoms): from 9 s (3×3×3 k-mesh) to 14 s (3×3×3 k-mesh, spin-polarised) on 4 vCPUs (AMD EPYC), summing to 36 s.", "r²SCAN relaxation (21 atoms, 3×3×3 k-mesh, 4 steps): 11 s on 4 vCPUs (AMD EPYC).", "r²SCAN single point with band energies, 2 runs (21 atoms, 3×3×3 k-mesh): 16 s (bands at 23 k-points) and 17 s (bands at 33 k-points) on 4 vCPUs (AMD EPYC).", "r²SCAN+SOC single point with band energies (21 atoms, 3×3×3 k-mesh, bands at 9 k-points): 11 s on 16 vCPUs (AMD EPYC).", "Together these used 9.1 vCPU-minutes."]}}